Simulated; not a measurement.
{"formula": "BaSeF", "space_group": "C2/m", "property": "band gap under pressure", "method": {"name": "r²SCAN+rVV10, from cells of slightly less and more volume with the shape and atoms relaxed, at 0 K", "program": "dft", "known_error": "In our tests of r²SCAN on nine mostly stiff crystals without moments, the gap's dE/d ln V was on average 1.0 eV from the measured one and its dE/dP 7 meV per GPa, though a soft crystal's error per GPa can be many times that."}, "notes": ["The remaining notes are on the crystal's structure and ground state.", "The gap in r²SCAN+rVV10 is typically 20 to 30% too narrow, by our tests."], "caution": "Some of these results are doubtful; see the notes after them.", "structure": {"cell": {"a": 6.273, "b": 6.371, "c": 7.453, "beta": 103.78}, "sites": [["Ba", "4i", 0.2073, 0, 0.8008], ["Se", "4i", 0.348, 0, 0.3702], ["F", "4g", 0, 0.238, 0]], "relaxed_in": "r²SCAN+rVV10", "starting_structure": "a calculated one, made by putting other elements into a structure from the Materials Project or the Crystallography Open Database and relaxing it with the learned potential PET-OMat"}, "values": {"gap_slope_with_pressure_meV_per_GPa": 2.7, "gap_slope_with_log_volume_eV": -0.12, "least_direct_gap_slope_with_log_volume_eV": -0.01, "hydrostatic_bulk_modulus_GPa": 46.3}, "ground_state": {"method": "r²SCAN+rVV10", "program": "dft", "energy_above_hull_meV_per_atom": 0, "band_gap_eV": 2.15, "magnetic_order": "none"}, "notes_on_the_results": {"notes": ["With 2% less and more volume (steps of 0.02 in ln V), and the shape and atoms relaxed, the pressure changes by +0.97 and −0.88 GPa, which is a bulk modulus of 46.3 GPa. Each 1% of volume changes a by 0.24%, b by 0.24% and c by 0.50%, and the angles too.", "The r²SCAN+rVV10 gap changes by +2 meV when squeezed and by −3 meV when stretched, so dE/d ln V is −0.12 eV and dE/dP is 2.7 meV per GPa.", "The least direct gap changes by 0 meV when squeezed and by 0 meV when stretched, so its dE/d ln V is −0.01 eV and its dE/dP is 0.3 meV per GPa.", "A slope of under 1 eV in the volume is within the method's error, so even its sign is unsure."]}, "run_times": {"this_property": ["r²SCAN+rVV10 relaxation in a fixed cell, 7 runs (6 atoms, 300 k-points): from 6 s (1 step) to 15 s (5 steps) on 16 vCPUs (AMD EPYC), summing to 87 s.", "r²SCAN+rVV10 single point with band energies, 3 runs (6 atoms, 75 k-points, bands at 56 k-points): 7 to 8 s each on 4 vCPUs (AMD EPYC), summing to 22 s.", "Together these used 25 vCPU-minutes."]}}